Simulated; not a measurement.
{"formula": "Co2O(AsO4)", "space_group": "Pnnm", "property": "magnetic ground state among collinear orders", "method": {"name": "r²SCAN+U (U = 2.3 eV on Co)", "program": "dft", "known_error": "On oxides and halides with a U in our tests, it told rightly whether a magnet has a net moment or is an antiferromagnet in 158 of 184, missed measured ordered moments by 0.3 μB on average, and gave an order to 10 of 11 that really have none. Its competing phases and elements may have used any of our builds. Put on one zero, their energies agreed within 0.13 meV per atom in nine of ten, but about one magnetic run in fifty ended in another state."}, "notes": ["The moments are spins alone, and a site's is that within a sphere whose radius is about 0.4 of its atom's shortest bond.", "A label such as Co1 counts that element's sites, in the structure's order.", "In our tests on oxides, the gap in r²SCAN with a U missed measured ones by 0.5 eV on average, and was about as often too wide as too narrow."], "caution": "Some of these results are doubtful; see the notes after them.", "structure": {"cell": {"a": 8.436, "b": 8.375, "c": 5.833}, "sites": [["Co", "4e", 0, 0, 0.2455], ["Co", "4g", 0.1205, 0.3474, 0], ["As", "4g", 0.245, 0.7414, 0], ["O", "4g", 0.0692, 0.1258, 0], ["O", "4g", 0.1065, 0.5965, 0], ["O", "4g", 0.4224, 0.6376, 0], ["O", "8h", 0.2312, 0.8574, 0.2356]], "relaxed_in": "r²SCAN+U (U = 2.3 eV on Co)", "starting_structure": "a calculated one from the Materials Project"}, "values": {"magnetic_order": "antiferromagnetic", "kind_of_order_is_decided_in_this_method": true, "net_moment_μB_per_formula_unit": 0.0, "site_moments_μB": {"Co1": [2.1, -2.1], "Co2": [2.38, -2.38], "O1": [0.16, -0.16]}, "list_of_orders": [{"order": "the ground state's order (spins opposed in none of the Co1–Co1 pairs at 2.87 Å, none at 2.97 Å, none of the Co2–Co2 pairs at 3.27 Å and all of the Co1–Co2 pairs at 3.75 Å)", "energy_meV_per_magnetic_atom": -1.6}, {"order": "spins opposed in none of the Co1–Co1 pairs at 2.87 Å, all at 2.97 Å, none of the Co2–Co2 pairs at 3.27 Å and half of the Co1–Co2 pairs at 3.75 Å", "energy_meV_per_magnetic_atom": -0.1}, {"order": "parallel spins", "energy_meV_per_magnetic_atom": 0}, {"order": "spins opposed in all of the Co1–Co1 pairs at 2.87 Å, none at 2.97 Å, none of the Co2–Co2 pairs at 3.27 Å and all of the Co1–Co2 pairs at 3.75 Å", "energy_meV_per_magnetic_atom": 26}]}, "ground_state": {"method": "r²SCAN+U", "program": "dft", "energy_above_hull_meV_per_atom": 68}, "notes_on_the_results": {"notes": ["By their coarse meshes of k-points, the list's energies can be several meV off.", "Spins are parallel out to 3.40 Å, and opposed in all of the Co1–Co2 pairs at 3.75 Å and in none at 5.37 Å. The spins form alternating (010) layers, 1.3 to 1.6 Å apart.", "This is the lowest state found from 47 collinear starts. The list's distances and energies, per Co, are from rougher runs with fewer k-points, on the structure relaxed from parallel spins. With the two compared states relaxed and with the full k-points, this state lies 1.9 meV per Co below parallel spins. The list leaves out further states, from +3.0 up.", "The electrons with a U may settle in several states, and this is the lowest that a search found in this cell. A run that starts from free atoms' orbitals, with high parallel spins, ends instead in another insulating state. That lies 30 meV per atom above the lowest state that a search of the orbitals finds, with both on a starting guess that a learned potential had relaxed and DFT hadn't."]}}